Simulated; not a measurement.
{"formula": "RhTa3S6", "space_group": "P6_322", "property": "relaxed structure and formation energy", "method": {"name": "r²SCAN", "program": "dft", "known_error": "On compounds other than oxides and halides in our tests, it missed measured formation enthalpies by 0.06 eV per atom and volumes by 1.6% on average. Its competing phases and elements may have used any of our builds. Put on one zero, their energies agreed within 0.13 meV per atom in nine of ten, but about one magnetic run in fifty ended in another state."}, "notes": ["A learned potential took the relaxation's first steps, and DFT finished it. No distortion of lower symmetry was looked for, except any that an order of spins or orbitals brings, so the crystal may be unstable against one.", "The values with spin–orbit coupling rest on a further run, with no atom moved. All the others leave it out.", "The hull is built from a list of measured and predicted phases of these elements, in the same method. Most of those were relaxed by a learned potential and then loosely by DFT, which in a few left the potential's cell as it was.", "In our tests the cohesive energies of 22 transition metals missed by 0.4 eV per atom on average, and a compound carries its elements' errors in proportion.", "The states at the Fermi level are averaged over about 0.1 eV.", "A label such as Ta1 counts that element's sites, in the structure's order.", "The formation energy is relative to fcc Rh, bcc Ta and orthorhombic S₈.", "Our list of phases has no other structure of this formula, so none was compared.", "The relaxed crystal is itself among the listed phases, one from the Materials Project."], "values": {"formation_energy_eV_per_atom": -1.143, "energy_above_hull_meV_per_atom": 0, "cohesive_energy_eV_per_atom": 5.85, "band_gap_eV": 0.0, "states_at_fermi_level_per_eV_per_atom": 0.33, "unenhanced_sommerfeld_coefficient_mJ_per_K2_per_mol_of_atoms": 0.77, "density_g_per_cm3": 8.03, "volume_Å3_per_atom": 17.32, "magnetic_order": "none", "formation_energy_with_spin_orbit_eV_per_atom": -1.137, "band_gap_with_spin_orbit_eV": 0.0, "states_at_fermi_level_with_spin_orbit_per_eV_per_atom": 0.35, "dimensions_of_bonding": 3, "is_polar": false, "nearest_neighbours_Å": {"Rh–S": 2.42, "Ta–S": 2.45}, "neighbours": {"Rh": "6 S at 2.42 Å and 2 Ta at 3.06 Å [RhS₆ octahedron]", "Ta1": "6 S at 2.47 Å and 6 Ta at 3.32 Å [TaS₆ trigonal prism]", "Ta2": "6 S (3 at 2.45 and 3 at 2.51 Å), 1 Rh at 3.06 Å and 6 Ta at 3.32 Å [TaS₆ trigonal prism]", "S": "1 Rh at 2.42 Å and 3 Ta (1 at 2.45, 1 at 2.47 and 1 at 2.51 Å)"}, "lowest_mixture_of_other_formulas": [{"formula": "Ta27S50", "space_group": "P1", "share_of_atoms": 0.812, "formation_energy_eV_per_atom": -1.228, "structure_is_from": "the Materials Project"}, {"formula": "Rh3S4", "space_group": "C2/m", "share_of_atoms": 0.127, "formation_energy_eV_per_atom": -0.619, "structure_is_from": "the Materials Project"}, {"formula": "TaRh3", "space_group": "Pm-3m", "share_of_atoms": 0.061, "formation_energy_eV_per_atom": -0.649, "structure_is_from": "the Materials Project"}], "energy_above_that_mixture_meV_per_atom": -27}, "structure": {"cell": {"a": 5.756, "c": 12.072}, "sites": [["Rh", "2c", "1/3", "2/3", 0.25], ["Ta", "2a", 0, 0, 0], ["Ta", "4f", "1/3", "2/3", 0.5038], ["S", "12i", 0.0014, 0.3323, 0.8702]], "relaxed_in": "r²SCAN", "before_relaxation": {"source": "a calculated one from the Materials Project", "space_group": "P6_322", "cell": {"a": 5.761, "c": 12.08}, "sites": [["Rh", "2c", "1/3", "2/3", 0.25], ["Ta", "2a", 0, 0, 0], ["Ta", "4f", "1/3", "2/3", 0.5036], ["S", "12i", 0.0019, 0.3326, 0.8702]]}}, "notes_on_the_results": {"notes": ["Through its 6 S, Rh shares faces with 2 Ta, and corners with 12 Ta. Through its 6 S, Ta1 shares edges with 6 Ta, and corners with 6 Rh. Through its 6 S, Ta2 shares a face with 1 Rh, edges with 6 Ta, and corners with 3 Rh.", "No lower state came from starting with parallel or opposed spins."]}, "run_times": {"relaxation_and_ground_state": ["r²SCAN single point, 4 runs (spin-polarised): from 7 s (20 atoms, 32 k-points) to 56 s (40 atoms, 54 k-points, light settings) on 16 vCPUs (AMD EPYC), summing to 2.8 min.", "r²SCAN single point, 7 runs (20 atoms): from 8 s (108 k-points, light settings) to 47 s (108 k-points, spin-polarised, light settings) on 4 vCPUs, summing to 3.1 min.", "r²SCAN relaxation (20 atoms, 196 k-points, 6 steps): 72 s on 4 vCPUs (Intel Xeon Platinum 8488C).", "r²SCAN single point with band energies (20 atoms, 196 k-points, bands at 76 k-points): 80 s on 4 vCPUs (Intel Xeon Platinum 8488C).", "r²SCAN single point with density of states (20 atoms, 75 k-points, 600-point k-mesh for the density of states): 14 s on 16 vCPUs (Intel Xeon).", "r²SCAN+SOC single point with density of states (20 atoms, 75 k-points, 600-point k-mesh for the density of states): 53 s on 16 vCPUs (Intel Xeon).", "Together these used 84 vCPU-minutes."]}}